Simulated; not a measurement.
{"formula": "LaMgPtAl", "space_group": "Amm2", "property": "optical response and colour of a metal", "method": {"name": "r²SCAN", "program": "dft", "known_error": "In our tests on 21 metals, its reflectance near 633 nm missed the measured one by 4 percentage points in the median, but by 19 to 28 in copper, TiN and AuAl₂, and in an earlier test by 38 in VN."}, "notes": ["The spectrum is that of independent particles, without local fields or spin–orbit coupling. The free electrons' damping isn't calculated, but taken as 0.1 eV. The transitions between bands are smeared by 0.1 eV, and their lifetimes, which would smooth peaks and dips, are left out.", "A reflectance is a flat surface's at normal incidence, and the colour is that of its mirror reflection in daylight. They and ε are means over polarisations. The film is free-standing and has that mean ε, and the sunlight is AM1.5G. The sphere is far smaller than the wavelength, and a value for a range is a mean over photon energy.", "r²SCAN misplaces the f levels of La, so the transitions from or to them are unreliable.", "The lowest plasmon is taken as the first energy at which ε₁ rises through zero with an ε₂ under 2, or under 5 if that zero is sharp. The strongest peak of energy loss can lie far higher. Over 8 eV ε₁ often grazes zero, so the plasmon can be many eV wide, and another zero could have counted. Its energy hasn't been tested against measurement."], "structure": {"cell": {"a": 7.622, "b": 4.395, "c": 10.487}, "sites": [["La", "2a", 0, 0, 0], ["La", "2b", 0.5, 0, 0.1237], ["Mg", "4c", 0.1968, 0, 0.7202], ["Pt", "2a", 0, 0, 0.2902], ["Pt", "2b", 0.5, 0, 0.8538], ["Al", "4c", 0.3099, 0, 0.4032]], "relaxed_in": "r²SCAN", "starting_structure": "a calculated one from the Open Quantum Materials Database"}, "values": {"unscreened_plasma_energy_of_free_electrons_eV": 3.26, "least_unscreened_plasma_energy_over_polarisations_eV": 3.01, "polarisation_of_plasmon_and_onset": "along b", "lowest_plasmon_eV": 12.79, "interband_onset_eV": null, "reflectance_percent": {"450 nm": 55, "550 nm": 56, "633 nm": 56, "650 nm": 56}, "permittivity_at_633_nm": {"ε1": -0.94, "ε2": 22}, "interband_ε2": {"0.5 eV": 57, "0.75 eV": 35, "1 eV": 28, "1.25 eV": 26, "1.5 eV": 23, "2 eV": 21, "3 eV": 12, "5 eV": 7.0}, "plasmonic_quality_−ε1/ε2_at_633_nm": 0.04, "colour_CIELAB": {"L*": 80, "a*": -1, "b*": 1, "C*": 1}, "sunlight_absorbed_by_an_opaque_piece_percent": 43, "daylight_through_a_10_nm_film_percent": 23, "width_of_hyperbolic_range_eV": 0.0, "absorption_of_a_small_sphere_in_water_um2_per_um3": {"400 to 700 nm": 17, "700 to 1350 nm": 5.6}, "mean_interband_ε2_from_800_to_2500_nm": 32}, "ground_state": {"method": "r²SCAN", "program": "dft", "energy_above_hull_meV_per_atom": 18, "magnetic_order": "none"}, "notes_on_the_results": {"notes": ["The free electrons' plasma energy is 3.26 eV (3.1 along a, 3.7 along b and 3.0 along c). The plasmon is given for light polarised along b, where the crystal conducts best. That polarisation's ε₁ first rises through zero at 1.31 eV, but with an ε₂ of 24 that is too damped to count as a plasmon. The lowest zero that is sharp, or has little loss, is the plasmon at 12.79 eV.", "For light polarised along b, the ε₂ of the transitions between bands is already over 1 at 0.3 eV, the lowest energy that is looked at, so no onset is given. A clear window, in which it stays under 1 just above the plasmon, is looked for only where the plasmon lies under 5 eV.", "At 633 nm, by axis, ε is 4.4 + 21i along a, −6.1 + 21i along b and −1.2 + 23i along c. Depending on the polarisation, it reflects 52% along a, 61% along b and 57% along c, a contrast of 9 points.", "The absorption of a small sphere of it in water has no strong, clear peak between 0.5 and 5 eV, but rises to 68 μm² per μm³ by 5 eV. The sphere's plasmon needs ε₁ near −3.5 and a small ε₂.", "From 3.67 eV to 5.04 eV, ε₁ is negative for one polarisation and positive for another, and that is the widest of several such stretches. But to count as hyperbolic it has to be larger in size than ε₂ in both, and no such range is 0.05 eV wide. Within that stretch it comes nearest at 4.07 eV, where ε is −0.94 + 7.3i along a, 1.2 + 6.5i along b and −1.5 + 8.0i along c."]}, "run_times": {"this_property": ["r²SCAN single point with independent-particle optics (8 atoms, 400 k-points, 200-point k-mesh for the optics, 127 bands, k·p interpolation between the k-points): 91 s on 4 vCPUs (AMD EPYC)."]}}